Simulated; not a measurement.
{"formula": "Sr3Mo2N6", "space_group": "Imm2", "property": "electric field gradients and quadrupole couplings", "method": {"name": "r²SCAN", "program": "dft", "known_error": "In our tests on 74 crystals, 83 quadrupole couplings of various elements lay typically 10% from the measured ones, and within 25% four times in five, though small ones can be far off."}, "notes": ["The gradients are for atoms at rest. Vzz is the tensor's principal value of largest size. A coupling is the size of eQVzz/h, for the isotope's tabulated quadrupole moment Q (Stone, IAEA, INDC(NDS)-0833, 2021). A site's number counts its element's sites in the structure's order.", "The remaining notes are on the crystal's structure and ground state.", "The gap in r²SCAN is typically 20 to 30% too narrow, by our tests."], "caution": "Some of these results are doubtful; see the notes after them.", "values": {"sites": {"Sr1": {"Vzz_1e21_V_per_m2": -7.08, "asymmetry": 0.59, "isotope": "87Sr", "quadrupole_coupling_size_MHz": 52.2, "highest_NQR_line_MHz": 8.46}, "Sr2": {"Vzz_1e21_V_per_m2": -8.24, "asymmetry": 0.32, "isotope": "87Sr", "quadrupole_coupling_size_MHz": 60.8, "highest_NQR_line_MHz": 10.0}, "Mo": {"Vzz_1e21_V_per_m2": -13.4, "asymmetry": 0.96, "isotope": "95Mo", "quadrupole_coupling_size_MHz": 7.11, "highest_NQR_line_MHz": 1.89}, "N1": {"Vzz_1e21_V_per_m2": -1.41, "asymmetry": 0.23, "Vzz_axis": "along c", "isotope": "14N", "quadrupole_coupling_size_MHz": 0.697, "highest_NQR_line_MHz": 0.563}, "N2": {"Vzz_1e21_V_per_m2": -2.42, "asymmetry": 0.0, "Vzz_axis": "at 22° to its shortest bond (to Mo)", "isotope": "14N", "quadrupole_coupling_size_MHz": 1.2, "highest_NQR_line_MHz": 0.9}, "N3": {"Vzz_1e21_V_per_m2": -1.68, "asymmetry": 0.26, "Vzz_axis": "at 17° to its shortest bond (to Mo)", "isotope": "14N", "quadrupole_coupling_size_MHz": 0.829, "highest_NQR_line_MHz": 0.677}}}, "structure": {"cell": {"a": 3.575, "b": 20.623, "c": 4.77}, "sites": [["Sr", "2a", 0, 0, 0], ["Sr", "4d", 0, 0.1836, 0.0738], ["Mo", "4d", 0, 0.3939, 0.0537], ["N", "4d", 0, 0.0765, 0.439], ["N", "4d", 0, 0.3074, 0.9941], ["N", "4d", 0, 0.4054, 0.4257]], "relaxed_in": "r²SCAN", "starting_structure": "a guess, made by putting other elements into another crystal's structure, and relaxing or resizing it with learned potentials"}, "ground_state": {"method": "r²SCAN", "program": "dft", "energy_above_hull_meV_per_atom": 0, "magnetic_order": "none"}, "notes_on_the_results": {"notes": ["By Löwdin's projections, N1's p orbital along the axis of Vzz holds 1.43 electrons, and the two across it 1.37 each on average; N2's p orbital along the axis of Vzz holds 1.37 electrons, and the two across it 1.34 each on average; N3's p orbital along the axis of Vzz holds 1.35 electrons, and the two across it 1.35 each on average. These counts move charge from anions to cations, so they compare only between sites with like neighbours, and to about 0.03 electron. In our tests an imbalance of under 0.2 electron followed the gradient poorly.", "Where the asymmetry is near 1, Vzz's sign and axis say little.", "The remaining notes are on the crystal's structure and ground state.", "The crystal's relaxation moved far from the starting structure.", "The crystal's relaxation began in space group C2 with 11 atoms in the primitive cell, and ended within 0.03 Å of the higher symmetry of space group Imm2."]}, "run_times": {"this_property": ["r²SCAN single point with electric field gradients (11 atoms, 336 k-points): 26 s on 4 vCPUs (AMD EPYC).", "r²SCAN single point (11 atoms, 336 k-points): 37 s on 4 vCPUs (AMD EPYC).", "Together these used 4.2 vCPU-minutes."]}}